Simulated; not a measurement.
{"formula": "SmCoB5O10", "space_group": "P2_1/c", "property": "magnetic ordering temperature, exchange couplings and magnons", "method": {"name": "r²SCAN+U (U = 2.3 eV on Co) fit to collinear orders' energies, with a classical Monte Carlo", "program": "Our DFT code and UppASD 6.0.2", "known_error": "On oxides and fluorides with a U it was mostly too low, and came within a quarter of the measured ordering temperature for 7 of 9 in our first test but only 1 of 11 in a second, where it gave 0.1 to 2 times the measured one, and it was far too high for a ferromagnetic iodide."}, "notes": ["These values belong to the calculated collinear order, which may well not be the real one, and another order would have others.", "The couplings are from the energies of collinear orders, with the relaxed crystal held. 12 runs were made, in cells of up to 136 atoms. The k-meshes have 8 to 27 points.", "The Curie–Weiss temperature is much rougher than an ordering temperature, and can have the wrong sign where couplings compete.", "A coupling's neighbours are the number of such pairs that an atom of its first site has, on average.", "With the same couplings, quantum spins S would have mean-field and Curie–Weiss temperatures (S + 1)/S times as large as these classical ones.", "With a U the couplings and magnons may still be too strong. Classical spins order too low, which can hide that in the temperature.", "The remaining notes are on the crystal's structure and ground state.", "Sm is calculated as trivalent, with its 4f electrons held in the core, so their moment and levels are left out. Its PAW file is pslibrary's, regenerated with an added f projector that was set by agreement with VASP.", "Sm's empty 4f level may really lie below the conduction band, and narrow the gap.", "In our tests on oxides, the gap in r²SCAN with a U missed measured ones by 0.5 eV on average, and was about as often too wide as too narrow.", "r²SCAN+U can choose the wrong magnetic order, or give one to a crystal that really has none."], "caution": "The crystal's structure or ground state is in some doubt; see the notes after the results.", "structure": {"cell": {"a": 8.628, "b": 7.606, "c": 12.416, "beta": 130.79}, "sites": [["Sm", "4e", 0.0531, 0.1863, 0.2359], ["Co", "4e", 0.4709, 0.5912, 0.8727], ["B", "4e", 0.0903, 0.6727, 0.6074], ["B", "4e", 0.1545, 0.596, 0.0002], ["B", "4e", 0.2725, 0.0332, 0.0526], ["B", "4e", 0.3489, 0.5788, 0.2622], ["B", "4e", 0.4819, 0.1862, 0.913], ["O", "4e", 0.0273, 0.7243, 0.9857], ["O", "4e", 0.0894, 0.1077, 0.9147], ["O", "4e", 0.1161, 0.5449, 0.8814], ["O", "4e", 0.207, 0.716, 0.2368], ["O", "4e", 0.2273, 0.5232, 0.6442], ["O", "4e", 0.3159, 0.5342, 0.1321], ["O", "4e", 0.3185, 0.085, 0.8081], ["O", "4e", 0.3225, 0.6269, 0.5091], ["O", "4e", 0.428, 0.1526, 0.4288], ["O", "4e", 0.4463, 0.1506, 0.1312]], "relaxed_in": "r²SCAN+U (U = 2.3 eV on Co)", "starting_structure": "a measured one from the Crystallography Open Database"}, "values": {"curie_temperature_without_4f_moments_K": null, "mean_field_temperature_without_4f_moments_K": null, "curie_weiss_temperature_without_4f_moments_K": 7.8, "model_keeps_the_order": true, "magnon_bandwidth_meV": null, "mean_spins_with_what_they_induce_μB": {"Co": 3.0}, "chief_couplings": [{"pair": "Co–Co", "distance_Å": 3.18, "neighbours": 1, "J_meV": 2.02}]}, "ground_state": {"method": "r²SCAN+U", "program": "our DFT code", "energy_above_hull_meV_per_atom": 0, "magnetic_order_without_4f_moments": "ferromagnetic", "kind_of_order_is_decided_in_this_method": false}, "notes_on_the_results": {"notes": ["They are fitted to E = −Σ J e·e over pairs of unit vectors, so a positive J favours parallel spins. There are 6 couplings, out to 7.4 Å, which take in those of longer bonds. Of the couplings, 5 are too small to tell from none, and taken as none. The fit misses the energies by 0.01 meV per spin, where those energies span 2.0 meV per spin. The 4f spins of Sm are left out, since those electrons are held in the core. So these results are for the other spins alone. In the real crystal the 4f spins couple to those, which can change the order, its temperature and its magnons, most where the other spins' own couplings are weak.", "All of one atom's couplings add up to: Co +2.02 meV.", "In the model this order is stable against every small turn, so no spiral, canting or other order lies lower.", "In a classical Monte Carlo (UppASD) it is disordered even at a twenty-fifth of the 7.8 K of mean field, so no ordering temperature or magnons are given. Its couplings of over a twentieth of the strongest join the spins only into small groups.", "The remaining notes are on the crystal's structure and ground state.", "The magnetic order is undecided, since the lowest states are too close to rank with confidence."]}, "run_times": {"this_property": ["Our DFT code, r²SCAN+U single point, 12 runs (spin-polarised): from 20 s (68 atoms, 3×3×3 k-mesh) to 2.4 min (136 atoms, 12 k-points) on 16 vCPUs, summing to 8.9 min.", "UppASD, classical Heisenberg Monte Carlo temperature scan with the model's ground state and spin waves (4 spins and 2 couplings per cell, supercells of some thousands of spins): 6 s on 16 vCPUs (AMD EPYC).", "Together these used 2.4 vCPU-hours."]}}